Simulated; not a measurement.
{"formula": "C16H12N2OS", "space_group": "P-1", "property": "band gap", "method": {"name": "HSE06, without phonons or spin–orbit coupling, but for the values that name the coupling", "program": "dft", "known_error": ""}, "notes": ["Coordinates of k are in the reciprocal axes of the conventional cell."], "structure": {"cell": {"a": 7.021, "b": 9.158, "c": 10.39, "alpha": 76.19, "beta": 80.57, "gamma": 88.24}, "sites": [["C", "2i", -0.0063, 0.1036, 0.3387], ["C", "2i", 0.0534, 0.3958, 0.1835], ["C", "2i", 0.0941, 0.2897, 0.6536], ["C", "2i", 0.1291, 0.6498, 0.7456], ["C", "2i", 0.1589, 0.7964, 0.6684], ["C", "2i", 0.1775, 0.3419, 0.5201], ["C", "2i", 0.1777, 0.1515, 0.2706], ["C", "2i", 0.2087, 0.2976, 0.192], ["C", "2i", 0.2138, 0.243, 0.7492], ["C", "2i", 0.2378, 0.8556, -0.0026], ["C", "2i", 0.2437, 0.953, 0.0824], ["C", "2i", 0.3357, 0.7227, 0.0139], ["C", "2i", 0.3777, 0.3462, 0.4878], ["C", "2i", 0.3552, 0.9159, 0.1826], ["C", "2i", 0.4117, 0.2533, 0.7054], ["C", "2i", 0.4522, 0.6802, 0.1166], ["H", "2i", 0.0282, 1.0108, 0.602], ["H", "2i", 0.0617, 0.7141, 0.3176], ["H", "2i", 0.0763, 0.5096, 0.1223], ["H", "2i", 0.0893, 0.3793, 0.4424], ["H", "2i", 0.1546, 0.8868, 0.9156], ["H", "2i", 0.1645, 0.0569, 0.0706], ["H", "2i", 0.1568, 0.2032, 0.8548], ["H", "2i", 0.2471, 0.5708, 0.7519], ["H", "2i", 0.3, 0.8325, 0.612], ["H", "2i", 0.3312, 0.6452, 0.9505], ["H", "2i", 0.3514, 0.3357, 0.14], ["H", "2i", 0.4471, 0.3882, 0.3844], ["O", "2i", 0.456, 0.4374, 0.8585], ["N", "2i", 0.4608, 0.7865, 0.196], ["N", "2i", 0.4948, 0.3038, 0.5792], ["S", "2i", 0.3735, 0.0263, 0.297]], "relaxed_in": "r²SCAN+rVV10", "starting_structure": "a measured one from the Crystallography Open Database"}, "values": {"band_gap_eV": 3.62, "gap_type": "indirect, but nearly direct", "valence_top_at": "zone-boundary point k = (0.5, −0.5, 0)", "conduction_bottom_at": "zone-boundary point k = (0.5, 0.5, 0.5)", "least_direct_gap_eV": 3.64, "least_direct_gap_at": "zone-boundary point k = (0.5, −0.5, 0)", "band_gap_with_spin_orbit_eV": 3.61}, "ground_state": {"method": "r²SCAN+rVV10", "program": "dft", "energy_above_hull_meV_per_atom": 235, "band_gap_eV": 2.88, "magnetic_order": "none"}, "notes_on_the_results": {"notes": ["The gap with spin–orbit coupling is HSE06's, less the 0.01 eV that the coupling takes from the gap in r²SCAN on this structure.", "The remaining notes are on the crystal's structure and ground state.", "Its volume ends 5% smaller than in the measured structure from which it began. The calculation leaves out thermal and zero-point expansion."]}, "run_times": {"this_property": ["HSE06 single point with band energies (64 atoms, 18 k-points, bands at 7 k-points): 27 s on 32 vCPUs (AMD EPYC).", "r²SCAN single point, 2 runs (64 atoms): 7 s (18 k-points) and 15 s (72 k-points) on 16 vCPUs (AMD EPYC).", "r²SCAN single point with band energies, 3 runs (64 atoms, 18 k-points): from 12 s (bands at 38 k-points) to 27 s (bands at 81 k-points) on 16 vCPUs, summing to 57 s.", "r²SCAN+SOC single point with band energies (64 atoms, 18 k-points, with a search for the band edges over many further k-points): 42 s on 16 vCPUs (Intel Xeon).", "Together these used 47 vCPU-minutes.", "Of these, the runs added for a study of the band edges with spin–orbit coupling (methods run: r²SCAN, r²SCAN+SOC) used 32 vCPU-minutes.", "A calculation may also rest on runs that weren't added for it."]}}